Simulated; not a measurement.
{"formula": "Ni5RhPt4", "space_group": "P4/mmm", "property": "relaxed structure and formation energy", "method": {"name": "r²SCAN", "program": "dft", "known_error": "On magnetic metals in our tests, it missed measured formation enthalpies by 0.08 eV per atom and volumes by 2% on average. Its competing phases and elements may have used any of our builds. Put on one zero, their energies agreed within 0.13 meV per atom in nine of ten, but about one magnetic run in fifty ended in another state."}, "notes": ["A learned potential took the relaxation's first steps, and DFT finished it. No distortion of lower symmetry was looked for, except any that an order of spins or orbitals brings, so the crystal may be unstable against one.", "The values with spin–orbit coupling rest on a further run, with no atom moved and the spins started along c. All the others leave it out.", "The hull is built from a list of measured and predicted phases of these elements, in the same method. Most of those were relaxed by a learned potential and then loosely by DFT, which in a few left the potential's cell as it was.", "In our tests the cohesive energies of 22 transition metals missed by 0.4 eV per atom on average, and a compound carries its elements' errors in proportion.", "The states at the Fermi level are averaged over about 0.1 eV.", "A label such as Ni1 counts that element's sites, in the structure's order.", "The formation energy is relative to ferromagnetic fcc Ni, fcc Rh and fcc Pt.", "Our list of phases has no other structure of this formula, so none was compared.", "The magnetic orders were compared without spin–orbit coupling, which is strong on Rh, and can change which is lowest.", "r²SCAN can give a metal moments that are too large, or that the real one lacks, and can choose the wrong order."], "structure": {"cell": {"a": 2.694, "c": 17.907}, "sites": [["Ni", "1a", 0, 0, 0], ["Ni", "2g", 0, 0, 0.201], ["Ni", "2g", 0, 0, 0.4029], ["Rh", "1d", 0.5, 0.5, 0.5], ["Pt", "2h", 0.5, 0.5, 0.1008], ["Pt", "2h", 0.5, 0.5, 0.3009]], "relaxed_in": "r²SCAN", "before_relaxation": {"source": "a calculated one from the Alexandria database", "space_group": "P4/mmm", "cell": {"a": 2.701, "c": 18.271}, "sites": [["Ni", "1a", 0, 0, 0], ["Ni", "2g", 0, 0, 0.2011], ["Ni", "2g", 0, 0, 0.4028], ["Rh", "1d", 0.5, 0.5, 0.5], ["Pt", "2h", 0.5, 0.5, 0.1006], ["Pt", "2h", 0.5, 0.5, 0.3015]]}}, "values": {"formation_energy_eV_per_atom": -0.097, "energy_above_hull_meV_per_atom": 14, "cohesive_energy_eV_per_atom": 5.24, "band_gap_eV": 0.0, "states_at_fermi_level_per_eV_per_atom": 0.96, "unenhanced_sommerfeld_coefficient_mJ_per_K2_per_mol_of_atoms": 2.26, "density_g_per_cm3": 15.04, "volume_Å3_per_atom": 12.99, "magnetic_order": "ferromagnetic", "kind_of_order_is_decided_in_this_method": true, "net_moment_μB_per_formula_unit": 7.01, "formation_energy_with_spin_orbit_eV_per_atom": -0.09, "band_gap_with_spin_orbit_eV": 0.0, "states_at_fermi_level_with_spin_orbit_per_eV_per_atom": 0.99, "dimensions_of_bonding": 3, "is_polar": false, "nearest_neighbours_Å": {"Ni–Rh": 2.58, "Ni–Pt": 2.61}, "neighbours": {"Ni1": "8 Pt at 2.62 Å and 4 Ni at 2.69 Å [cuboctahedron]", "Ni2": "8 Pt (4 at 2.61 and 4 at 2.62 Å) and 4 Ni at 2.69 Å [cuboctahedron]", "Ni3": "4 Rh at 2.58 Å, 4 Pt at 2.64 Å and 4 Ni at 2.69 Å [cuboctahedron]", "Rh": "8 Ni at 2.58 Å and 4 Rh at 2.69 Å [cuboctahedron]", "Pt1": "8 Ni at 2.62 Å and 4 Pt at 2.69 Å [cuboctahedron]", "Pt2": "8 Ni (4 at 2.61 and 4 at 2.64 Å) and 4 Pt at 2.69 Å [cuboctahedron]"}, "shortest_distances_of_other_pairs_Å": {"Rh–Pt": 3.56}, "lowest_mixture_of_other_formulas": [{"formula": "NiPt", "space_group": "P4/mmm", "share_of_atoms": 0.7, "formation_energy_eV_per_atom": -0.132, "structure_is_from": "the Materials Project"}, {"formula": "Ni3Pt", "space_group": "Pm-3m", "share_of_atoms": 0.2, "formation_energy_eV_per_atom": -0.09, "structure_is_from": "the Materials Project"}, {"formula": "Rh", "share_of_atoms": 0.1}], "energy_above_that_mixture_meV_per_atom": 14}, "run_times": {"relaxation_and_ground_state": ["The learned potential PET-OMat, first guess at the structure, which DFT may not use (10 atoms): 13 s on 4 vCPUs (AMD EPYC).", "r²SCAN single point, 32 runs (10 atoms): from 8 s (72 k-points, spin-polarised) to 44 s (676 k-points, spin-polarised) on 4 vCPUs (AMD EPYC), summing to 13 min.", "r²SCAN single point, 21 runs (20 atoms, 200 k-points, spin-polarised, light settings): 24 to 88 s each on 16 vCPUs, summing to 14 min.", "r²SCAN relaxation, 6 runs (spin-polarised): from 19 s (10 atoms, 676 k-points, 4 steps) to 2.2 min (20 atoms, 336 k-points, 4 steps) on 16 vCPUs (AMD EPYC), summing to 6.2 min.", "r²SCAN single point with band energies (10 atoms, 676 k-points, bands at 198 k-points, spin-polarised): 26 s on 16 vCPUs (AMD EPYC).", "r²SCAN single point with density of states (10 atoms, 162 k-points, 1,296-point k-mesh for the density of states, spin-polarised): 16 s on 16 vCPUs (AMD EPYC).", "r²SCAN+SOC single point with density of states (10 atoms, 162 k-points, 1,296-point k-mesh for the density of states): 42 s on 16 vCPUs (AMD EPYC).", "Together these used 6.5 vCPU-hours."]}}